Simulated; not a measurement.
{"formula": "ZrSb2", "space_group": "I4/mcm", "property": "plasma frequency and Fermi velocity", "method": {"name": "r²SCAN", "program": "The DFT code and BoltzTraP2 26.3.1", "known_error": "In our tests on 28 metals, its plasma frequencies missed the measured ones by 13% in the median and were mostly too high, most of all in the magnets Fe and FeSn, at 1.7 and 2.6 times the measured."}, "notes": ["BoltzTraP2 interpolated the bands from 2393 irreducible k-points. The sums over the Fermi surface are at 300 K, without spin–orbit coupling. The plasma frequency is Drude's, unscreened. All electrons are taken to have one mean free path λ, which isn't calculated. Correlations that make electrons heavier are left out."], "structure": {"cell": {"a": 6.834, "c": 6.28}, "sites": [["Zr", "4a", 0, 0, 0.25], ["Sb", "8h", 0.1472, 0.6472, 0]], "relaxed_in": "r²SCAN", "starting_structure": "a calculated one from the Alexandria database"}, "values": {"plasma_frequency_eV": 1.56, "rms_fermi_velocity_1e5_m_per_s": 4.36, "resistivity_times_mean_free_path_1e-16_ohm_m2": 91.5, "lowest_plasma_frequency_eV": 1.51, "highest_plasma_frequency_eV": 1.64, "resistivity_times_mean_free_path_along_best_axis_1e-16_ohm_m2": 80.1, "resistivity_times_mean_free_path_along_worst_axis_1e-16_ohm_m2": 98.5}, "ground_state": {"method": "r²SCAN", "program": "dft", "energy_above_hull_meV_per_atom": 32, "magnetic_order": "none"}, "notes_on_the_results": {"notes": ["The plasma frequency is 1.51 eV in the ab plane and 1.64 along c, with a root mean square of 1.56. On their own k-mesh, these sums have 0.12 states per eV and atom at the Fermi level.", "The resistivity times λ is 98.5 × 10⁻¹⁶ Ω m² in the ab plane and 80.1 along c, with a harmonic mean of 91.5.", "The remaining notes are on the crystal's structure and ground state.", "The crystal lies 32 meV per atom above another structure of this formula, a measured one (COD 1540268) in space group Pnnm."]}, "run_times": {"this_property": ["r²SCAN single point with band energies, 2 runs (6 atoms, 7×7×7 k-mesh): 9 s (bands at 59 k-points) and 15 s (bands at 138 k-points) on 4 vCPUs (AMD EPYC).", "r²SCAN single point with band energies, 7 runs (6 atoms, 7×7×7 k-mesh): from 8 s (bands at 349 k-points) to 17 s (bands at 2,393 k-points) on 16 vCPUs (AMD EPYC), summing to 76 s.", "BoltzTraP2, band interpolation and Boltzmann transport, 5 runs (6 atoms, 5 bands): from 4 s (138 irreducible k-points) to 35 s (2,393 irreducible k-points) on 4 vCPUs (AMD EPYC), summing to 55 s.", "Together these used 26 vCPU-minutes."]}}